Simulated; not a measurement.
{"formula": "MnBr4", "space_group": "P2/c", "property": "magnetic ground state among collinear orders", "method": {"name": "r²SCAN+U+rVV10 (U = 1.7 eV on Mn)", "program": "dft", "known_error": "On oxides and halides with a U in our tests, it told rightly whether a magnet has a net moment or is an antiferromagnet in 158 of 184, missed measured ordered moments by 0.3 μB on average, and gave an order to 10 of 11 that really have none. Its competing phases and elements may have used any of our builds. Put on one zero, their energies agreed within 0.13 meV per atom in nine of ten, but about one magnetic run in fifty ended in another state."}, "notes": ["The moments are spins alone, and a site's is that within a sphere whose radius is about 0.4 of its atom's shortest bond.", "A label such as Br1 counts that element's sites, in the structure's order.", "The polarisation is averaged over about 0.1 eV."], "caution": "Some of these results are doubtful; see the notes after them.", "structure": {"cell": {"a": 6.208, "b": 7.322, "c": 6.32, "beta": 108.43}, "sites": [["Mn", "2e", 0, 0.1363, 0.25], ["Br", "4g", 0.2347, 0.1183, 0.9953], ["Br", "4g", 0.2559, 0.3631, 0.4676]], "relaxed_in": "r²SCAN+U+rVV10 (U = 1.7 eV on Mn)", "starting_structure": "a calculated one from the Alexandria database"}, "values": {"magnetic_order": "ferromagnetic", "kind_of_order_is_decided_in_this_method": false, "net_moment_μB_per_formula_unit": 3.0, "magnetisation_T": 0.26, "site_moments_μB": {"Mn": 3.63, "Br1": -0.15, "Br2": -0.17}, "spin_polarisation_at_fermi_level_percent": 100, "whole_band_gap_of_the_insulating_spin_eV": 2.63, "list_of_orders": [{"order": "parallel spins", "energy_meV_per_magnetic_atom": 0}, {"order": "spins opposed in none of the Mn–Mn pairs at 3.74 Å, 1/4 at 6.20 Å and 1/4 at 6.33 Å", "energy_meV_per_magnetic_atom": 12.5}, {"order": "spins opposed in none of the Mn–Mn pairs at 3.74 Å, half at 6.20 Å and none at 6.33 Å", "energy_meV_per_magnetic_atom": 15.3}, {"order": "spins opposed in none of the Mn–Mn pairs at 3.74 Å, half at 6.20 Å and half at 6.33 Å", "energy_meV_per_magnetic_atom": 25}, {"order": "spins opposed in all of the Mn–Mn pairs at 3.74 Å, none at 6.20 Å and half at 6.33 Å", "energy_meV_per_magnetic_atom": 27}]}, "ground_state": {"method": "r²SCAN+U+rVV10", "program": "dft", "energy_above_hull_meV_per_atom": 164}, "notes_on_the_results": {"notes": ["By their coarse meshes of k-points, the list's energies can be several meV off.", "Another structure of this formula, one built by analogy with a form of TcBr₄, in space group Pbca, lies 8 meV per atom below the crystal.", "This is the lowest state found from 18 collinear starts. The list's distances and energies, per Mn, are from rougher runs with fewer k-points, on the structure relaxed from parallel spins. With the two compared states relaxed and with the full k-points, the best other state of short period (spins opposed in none of the pairs at 3.74 Å, half at 6.20 Å and none at 6.33 Å) lies 14.1 meV per Mn higher. An order that turns over less often, as with two layers up and two down, or unevenly, as with one spin in four, lies closer to parallel spins, at +11.2 meV per Mn with the full k-points, but isn't counted as the best other state. The list leaves out further states, from +25 up.", "The electrons with a U may settle in several states, and this is the lowest that a search found in this cell.", "It is a half-metal, with its gap in the minority spin.", "The crystal comes out as a metal with its U, which suits insulators: a U favours moments, and an order of charges or orbitals that would open a gap can be missed."]}}